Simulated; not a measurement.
{"formula": "RbCrUO6", "space_group": "P2_1/c", "property": "electric field gradients and quadrupole couplings", "method": {"name": "r²SCAN+U (U = 1 eV on Cr and 1 eV on uranium)", "program": "dft", "known_error": "In our tests on 74 crystals, none a known magnet or with a U, 83 quadrupole couplings lay typically 10% from the measured ones, but small ones can be far off, and in four salts with nearly degenerate d orbitals Fe's Mössbauer splittings were mostly 1.6 to 3 times too large."}, "notes": ["The gradients are for atoms at rest. Vzz is the tensor's principal value of largest size. A coupling is the size of eQVzz/h, for the isotope's tabulated quadrupole moment Q (Stone, IAEA, INDC(NDS)-0833, 2021). A site's number counts its element's sites in the structure's order.", "Spin–orbit coupling is left out, which can move the gradients at and beside U. In our tests it moved some heavy elements' by next to nothing, and Bi's in Bi₂Se₃ by over half.", "The gradients are those of the magnetic state, whose order, uneven filling of the orbitals or slight distortion can give a site a gradient or an asymmetry that the structure's symmetry forbids. Where it makes a site's atoms differ, the largest is given. An NQR line leaves out the hyperfine field of that order, which would split it.", "The remaining notes are on the crystal's structure and ground state.", "In our tests on oxides, the gap in r²SCAN with a U missed measured ones by 0.5 eV on average, and was about as often too wide as too narrow.", "With spin–orbit coupling a gap in r²SCAN+U is usually too narrow, so it needn't be nearer the real one than the gap without.", "r²SCAN+U can choose the wrong magnetic order, or give one to a crystal that really has none."], "caution": "The crystal's structure or ground state is in some doubt; see the notes after the results.", "structure": {"cell": {"a": 6.979, "b": 8.331, "c": 10.511, "beta": 105.92}, "sites": [["Rb", "4e", 0.0394, 0.2364, 0.3617], ["Cr", "4e", 0.3849, 0.8578, 0.4441], ["U", "4e", 0.4863, 0.0199, 0.1774], ["O", "4e", 0.1552, 0.6306, 0.9331], ["O", "4e", 0.2221, 0.0617, 0.1204], ["O", "4e", 0.2503, 0.0219, 0.7614], ["O", "4e", 0.4178, 0.7092, 0.7865], ["O", "4e", 0.4592, 0.0611, 0.3957], ["O", "4e", 0.4705, 0.6592, 0.5068]], "relaxed_in": "r²SCAN+U (U = 1 eV on Cr and 1 eV on uranium)", "starting_structure": "a measured one from the Crystallography Open Database"}, "values": {"sites": {"Rb": {"Vzz_1e21_V_per_m2": -3.58, "asymmetry": 0.52, "Vzz_axis": "towards a neighbouring O", "isotope": "87Rb", "quadrupole_coupling_size_MHz": 11.5, "highest_NQR_line_MHz": 6.02}, "Cr": {"Vzz_1e21_V_per_m2": 10.5, "asymmetry": 0.08, "isotope": "53Cr", "quadrupole_coupling_size_MHz": 38.0, "highest_NQR_line_MHz": 19.0}, "U": {"Vzz_1e21_V_per_m2": null}, "O1": {"Vzz_1e21_V_per_m2": 1.16, "asymmetry": 0.5, "isotope": "17O", "quadrupole_coupling_size_MHz": 0.721, "highest_NQR_line_MHz": 0.207}, "O2": {"Vzz_1e21_V_per_m2": 1.8, "asymmetry": 0.05, "isotope": "17O", "quadrupole_coupling_size_MHz": 1.11, "highest_NQR_line_MHz": 0.334}, "O3": {"Vzz_1e21_V_per_m2": 1.79, "asymmetry": 0.12, "isotope": "17O", "quadrupole_coupling_size_MHz": 1.11, "highest_NQR_line_MHz": 0.332}, "O4": {"Vzz_1e21_V_per_m2": 5.38, "asymmetry": 0.21, "isotope": "17O", "quadrupole_coupling_size_MHz": 3.33, "highest_NQR_line_MHz": 0.991}, "O5": {"Vzz_1e21_V_per_m2": -4.37, "asymmetry": 0.73, "isotope": "17O", "quadrupole_coupling_size_MHz": 2.7, "highest_NQR_line_MHz": 0.748}, "O6": {"Vzz_1e21_V_per_m2": 5.65, "asymmetry": 0.48, "isotope": "17O", "quadrupole_coupling_size_MHz": 3.5, "highest_NQR_line_MHz": 1.01}}}, "ground_state": {"method": "r²SCAN+U", "program": "dft", "energy_above_hull_meV_per_atom": 0, "magnetic_order": "antiferromagnetic"}, "notes_on_the_results": {"notes": ["In 10²¹ V/m², Vzz comes out as +86.8 (asymmetry 0.19) at U. That isn't given as a value, since the f shell may be partly filled, and this calculation can't be relied on for which of its orbitals are filled.", "The remaining notes are on the crystal's structure and ground state.", "The electrons with a U may settle in several states, and this is the lowest that a search found in this cell.", "The ground state's band edges weren't searched for again with spin–orbit coupling, so its gap with that may be too wide."]}, "run_times": {"this_property": ["r²SCAN+U single point with electric field gradients (36 atoms, 72 k-points, spin-polarised): 92 s on 16 vCPUs (AMD EPYC)."]}}